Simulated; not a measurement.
{"formula": "Na6CoBr8", "space_group": "R-3m", "property": "altermagnetism and spin splitting", "method": {"name": "r²SCAN+U+rVV10 (U = 2.3 eV on Co)", "program": "dft", "known_error": "Its classing of a given order agreed with a second analysis for all 137 antiferromagnets in our tests, so it is as sure as the calculated order and structure."}, "notes": ["The remaining notes are on the crystal's structure and ground state.", "In our tests on five chlorides and bromides, the gap in r²SCAN with a U was up to 1.5 eV too narrow.", "r²SCAN+U+rVV10 can choose the wrong magnetic order, or give one to a crystal that really has none.", "With a U, an order of the d orbitals can distort a crystal far more than it really does."], "structure": {"cell": {"a": 8.27, "c": 20.154}, "sites": [["Na", "9d", 0.5, 0, 0.5], ["Na", "9e", 0.5, 0, 0], ["Co", "3a", 0, 0, 0], ["Br", "6c", 0, 0, 0.2499], ["Br", "18h", 0.1515, 0.8485, 0.0755]], "relaxed_in": "r²SCAN+U+rVV10 (U = 2.3 eV on Co)", "starting_structure": "a calculated one, made by putting other elements into a structure from the Materials Project or the Crystallography Open Database and relaxing it with the learned potential PET-OMat"}, "values": {"is_altermagnet": false, "largest_spin_moment_within_a_sphere_μB": 2.7}, "ground_state": {"method": "r²SCAN+U+rVV10", "program": "dft", "energy_above_hull_meV_per_atom": 14, "magnetic_order": "antiferromagnetic"}, "notes_on_the_results": {"notes": ["In the calculated order, spins are opposed in 2/3 of the Co–Co pairs at 8.24 Å and in 2/3 at 8.27 Å. The real crystal's pattern can be another.", "It isn't an altermagnet, since a translation takes one spin's atoms to the other's, which makes the two spins' bands the same at every k-point. None of the orders that were searched is one.", "The remaining notes are on the crystal's structure and ground state.", "The crystal's structure is within 0.1 Å of space group Fm-3m.", "The crystal's relaxation began in space group Fm-3m with 15 atoms in the primitive cell, and didn't keep that symmetry.", "The spins lie 8.2 Å or more apart and hardly couple, so they would be paramagnetic at all but the lowest temperatures."]}}